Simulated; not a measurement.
{"formula": "TaNi4B2", "space_group": "Cmmm", "property": "magnetic moments under pressure", "method": {"name": "r²SCAN, from cells of slightly less and more volume with the shape and atoms relaxed, at 0 K", "program": "dft", "known_error": "In our tests of r²SCAN on three strongly magnetic metals, the net moment's fall with pressure was within 12% of the measured one in two of them, but three times too small in YFe₂, and in 29 crystals whose d ln m/d ln V was 1 or more, another meta-GGA found no magnetic order in half, and typically differed by a factor of two in the rest."}, "notes": ["The values leave out spin–orbit coupling."], "caution": "The crystal's structure or ground state is in some doubt; see the notes after the results.", "values": {"log_moment_slope_with_log_volume": 11.3, "hydrostatic_bulk_modulus_GPa": 269}, "structure": {"cell": {"a": 3.356, "b": 12.194, "c": 3.353}, "sites": [["Ta", "2a", 0, 0, 0], ["Ni", "4i", 0, 0.3267, 0], ["Ni", "4j", 0, 0.1735, 0.5], ["B", "4j", 0, 0.4285, 0.5]], "relaxed_in": "r²SCAN", "starting_structure": "a calculated one from the Alexandria database"}, "ground_state": {"method": "r²SCAN", "program": "dft", "energy_above_hull_meV_per_atom": 69, "magnetic_order": "ferromagnetic", "kind_of_order_is_decided_in_this_method": false}, "notes_on_the_results": {"notes": ["With 2% less and more volume (steps of 0.02 in ln V), and the shape and atoms relaxed, in the same magnetic order, the pressure changes by +5.63 and −5.13 GPa, which is a bulk modulus of 269 GPa. Each 1% of volume changes a by 0.34%, b by 0.31% and c by 0.35%.", "The integral of the spin density's size, which is 0.11 μB per atom, changes by −24.70% when squeezed and by +20.70% when stretched, so d ln m/d ln V is 11.35. The net moment changes by −0.157 and +0.132 μB per formula unit.", "The remaining notes are on the crystal's structure and ground state.", "The magnetic order is undecided, since the lowest states are too close to rank with confidence. DFT often gives a metal weak moments that the real one lacks, so this one's may not be real."]}, "run_times": {"this_property": ["r²SCAN relaxation in a fixed cell, 6 runs (7 atoms, 1,350 k-points, spin-polarised): from 8 s (1 step) to 31 s (3 steps) on 16 vCPUs, summing to 1.8 min."]}}